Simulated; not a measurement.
{"formula": "C18H32N8O6PtS4", "space_group": "P-1", "property": "electric field gradients and quadrupole couplings", "method": {"name": "r²SCAN+rVV10", "program": "dft", "known_error": "In our tests on 74 crystals, 83 quadrupole couplings of various elements lay typically 10% from the measured ones, and within 25% four times in five, though small ones can be far off."}, "notes": ["The gradients are for atoms at rest. Vzz is the tensor's principal value of largest size. A coupling is the size of eQVzz/h, for the isotope's tabulated quadrupole moment Q (Stone, IAEA, INDC(NDS)-0833, 2021). A site's number counts its element's sites in the structure's order.", "Spin–orbit coupling is left out, which can move the gradients at and beside Pt. In our tests it moved some heavy elements' by next to nothing, and Bi's in Bi₂Se₃ by over half.", "Our tests had no ²H, and no ¹⁴N in a molecule. Where water or a CH₃, NH₃ or NH₄ group turns, a measured coupling is an average, and can be far smaller."], "caution": "The crystal's structure or ground state is in some doubt; see the notes after the results.", "structure": {"cell": {"a": 8.609, "b": 9.301, "c": 9.563, "alpha": 90.3, "beta": 114.79, "gamma": 104.37}, "sites": [["N", "2i", 0.0994, 0.3721, 0.1016], ["N", "2i", 0.1183, 0.1503, 0.371], ["N", "2i", 0.2551, 0.4777, 0.9661], ["N", "2i", 0.4219, 0.1944, 0.4993], ["H", "2i", -0.0054, 0.2913, 0.1003], ["H", "2i", 0.0054, 0.1207, 0.2705], ["H", "2i", 0.03, 0.7701, 0.5428], ["H", "2i", 0.142, 0.1661, 0.5996], ["H", "2i", 0.1102, 0.477, 0.2963], ["H", "2i", 0.1771, 0.6029, 0.1809], ["H", "2i", 0.1972, 0.3393, 0.5299], ["H", "2i", 0.1983, 0.4881, 0.7305], ["H", "2i", 0.289, 0.5794, 0.0291], ["H", "2i", 0.3222, 0.5003, 0.2966], ["H", "2i", 0.3486, 0.3813, 0.829], ["H", "2i", 0.3137, 0.7958, 0.3692], ["H", "2i", 0.3551, 0.7107, 0.5433], ["H", "2i", 0.4129, 0.197, 0.6024], ["H", "2i", 0.4185, 0.58, 0.8666], ["H", "2i", 0.4103, 0.9073, 0.5512], ["Pt", "1a", 0, 0, 0], ["C", "2i", 0.1071, 0.2259, 0.4981], ["C", "2i", 0.146, 0.3603, 0.987], ["C", "2i", 0.1823, 0.4954, 0.2249], ["C", "2i", 0.271, 0.1479, 0.3688], ["C", "2i", 0.3075, 0.4809, 0.8405], ["C", "2i", 0.3385, 0.8757, 0.9225], ["C", "2i", 0.378, -0.0001, 0.8362], ["C", "2i", 0.4051, 0.8049, 0.4912], ["C", "2i", 0.4645, 0.8715, 0.0831], ["O", "2i", 0.1974, 0.7741, 0.8571], ["O", "2i", 0.2782, -0.0037, 0.6978], ["O", "2i", 0.4388, 0.7609, 0.1516], ["S", "2i", 0.0613, 0.1955, 0.8623], ["S", "2i", 0.2842, 0.0932, 0.202]], "relaxed_in": "r²SCAN+rVV10", "starting_structure": "a measured one from the Crystallography Open Database"}, "values": {"sites": {"N1": {"Vzz_1e21_V_per_m2": -8.28, "asymmetry": 0.43, "Vzz_axis": "at 89° to the line to its nearest atom, an H", "isotope": "14N", "quadrupole_coupling_size_MHz": 4.09, "highest_NQR_line_MHz": 3.51}, "N2": {"Vzz_1e21_V_per_m2": -8.06, "asymmetry": 0.34, "Vzz_axis": "at 85° to the line to its nearest atom, an H", "isotope": "14N", "quadrupole_coupling_size_MHz": 3.98, "highest_NQR_line_MHz": 3.33}, "N3": {"Vzz_1e21_V_per_m2": -7.4, "asymmetry": 0.42, "Vzz_axis": "at 86° to the line to its nearest atom, an H", "isotope": "14N", "quadrupole_coupling_size_MHz": 3.66, "highest_NQR_line_MHz": 3.13}, "N4": {"Vzz_1e21_V_per_m2": -8.16, "asymmetry": 0.33, "Vzz_axis": "at 84° to the line to its nearest atom, an H", "isotope": "14N", "quadrupole_coupling_size_MHz": 4.03, "highest_NQR_line_MHz": 3.35}, "H1": {"Vzz_1e21_V_per_m2": 3.2, "asymmetry": 0.21, "isotope": "2H", "quadrupole_coupling_size_MHz": 0.221, "highest_NQR_line_MHz": 0.177}, "H2": {"Vzz_1e21_V_per_m2": 3.46, "asymmetry": 0.17, "isotope": "2H", "quadrupole_coupling_size_MHz": 0.239, "highest_NQR_line_MHz": 0.189}, "H3": {"Vzz_1e21_V_per_m2": 2.78, "asymmetry": 0.07, "isotope": "2H", "quadrupole_coupling_size_MHz": 0.192, "highest_NQR_line_MHz": 0.147}, "H4": {"Vzz_1e21_V_per_m2": 2.66, "asymmetry": 0.05, "isotope": "2H", "quadrupole_coupling_size_MHz": 0.184, "highest_NQR_line_MHz": 0.141}, "H5": {"Vzz_1e21_V_per_m2": 2.81, "asymmetry": 0.07, "isotope": "2H", "quadrupole_coupling_size_MHz": 0.194, "highest_NQR_line_MHz": 0.149}, "H6": {"Vzz_1e21_V_per_m2": 2.67, "asymmetry": 0.08, "isotope": "2H", "quadrupole_coupling_size_MHz": 0.185, "highest_NQR_line_MHz": 0.142}, "H7": {"Vzz_1e21_V_per_m2": 2.73, "asymmetry": 0.08, "isotope": "2H", "quadrupole_coupling_size_MHz": 0.189, "highest_NQR_line_MHz": 0.145}, "H8": {"Vzz_1e21_V_per_m2": 2.74, "asymmetry": 0.08, "isotope": "2H", "quadrupole_coupling_size_MHz": 0.189, "highest_NQR_line_MHz": 0.146}, "H9": {"Vzz_1e21_V_per_m2": 2.88, "asymmetry": 0.23, "isotope": "2H", "quadrupole_coupling_size_MHz": 0.199, "highest_NQR_line_MHz": 0.161}, "H10": {"Vzz_1e21_V_per_m2": 2.7, "asymmetry": 0.07, "isotope": "2H", "quadrupole_coupling_size_MHz": 0.187, "highest_NQR_line_MHz": 0.143}, "H11": {"Vzz_1e21_V_per_m2": 2.67, "asymmetry": 0.08, "isotope": "2H", "quadrupole_coupling_size_MHz": 0.184, "highest_NQR_line_MHz": 0.142}, "H12": {"Vzz_1e21_V_per_m2": 2.75, "asymmetry": 0.07, "isotope": "2H", "quadrupole_coupling_size_MHz": 0.19, "highest_NQR_line_MHz": 0.146}, "H13": {"Vzz_1e21_V_per_m2": 2.75, "asymmetry": 0.07, "isotope": "2H", "quadrupole_coupling_size_MHz": 0.19, "highest_NQR_line_MHz": 0.146}, "H14": {"Vzz_1e21_V_per_m2": 3.16, "asymmetry": 0.21, "isotope": "2H", "quadrupole_coupling_size_MHz": 0.218, "highest_NQR_line_MHz": 0.175}, "H15": {"Vzz_1e21_V_per_m2": 2.76, "asymmetry": 0.08, "isotope": "2H", "quadrupole_coupling_size_MHz": 0.191, "highest_NQR_line_MHz": 0.147}, "H16": {"Vzz_1e21_V_per_m2": 2.68, "asymmetry": 0.07, "isotope": "2H", "quadrupole_coupling_size_MHz": 0.185, "highest_NQR_line_MHz": 0.142}, "Pt": {"Vzz_1e21_V_per_m2": null}, "C1": {"Vzz_1e21_V_per_m2": 3.54, "asymmetry": 0.26}, "C2": {"Vzz_1e21_V_per_m2": 2.25, "asymmetry": 0.16}, "C3": {"Vzz_1e21_V_per_m2": 3.08, "asymmetry": 0.13}, "C4": {"Vzz_1e21_V_per_m2": 2.27, "asymmetry": 0.12}, "C5": {"Vzz_1e21_V_per_m2": 3.29, "asymmetry": 0.16}, "C6": {"Vzz_1e21_V_per_m2": 3.81, "asymmetry": 0.41}, "C7": {"Vzz_1e21_V_per_m2": 3.74, "asymmetry": 0.27}, "C8": {"Vzz_1e21_V_per_m2": 3.4, "asymmetry": 0.23}, "C9": {"Vzz_1e21_V_per_m2": 3.85, "asymmetry": 0.43}, "O1": {"Vzz_1e21_V_per_m2": -16.8, "asymmetry": 0.03, "isotope": "17O", "quadrupole_coupling_size_MHz": 10.4, "highest_NQR_line_MHz": 3.12}, "O2": {"Vzz_1e21_V_per_m2": -17.1, "asymmetry": 0.13, "isotope": "17O", "quadrupole_coupling_size_MHz": 10.6, "highest_NQR_line_MHz": 3.17}, "O3": {"Vzz_1e21_V_per_m2": -15.6, "asymmetry": 0.05, "isotope": "17O", "quadrupole_coupling_size_MHz": 9.63, "highest_NQR_line_MHz": 2.89}, "S1": {"Vzz_1e21_V_per_m2": 19.8, "asymmetry": 0.62, "isotope": "33S", "quadrupole_coupling_size_MHz": 33.3, "highest_NQR_line_MHz": 17.7}, "S2": {"Vzz_1e21_V_per_m2": 19.5, "asymmetry": 0.63, "isotope": "33S", "quadrupole_coupling_size_MHz": 32.8, "highest_NQR_line_MHz": 17.4}}}, "ground_state": {"method": "r²SCAN+rVV10", "program": "dft", "energy_above_hull_meV_per_atom": 190, "magnetic_order": "none"}, "notes_on_the_results": {"notes": ["In 10²¹ V/m², Vzz comes out as +22.7 (asymmetry 0.13) at Pt. That isn't given as a value, since it's what is left of large parts that cancel, on which our codes have disagreed.", "By Löwdin's projections, N1's p orbital along the axis of Vzz holds 1.61 electrons, and the two across it 1.23 each on average; N2's p orbital along the axis of Vzz holds 1.59 electrons, and the two across it 1.23 each on average; N4's p orbital along the axis of Vzz holds 1.61 electrons, and the two across it 1.23 each on average. These counts move charge from anions to cations, so they compare only between sites with like neighbours, and to about 0.03 electron. In our tests such counts followed large changes of a gradient, but not always those of about 10%.", "The remaining notes are on the crystal's structure and ground state.", "In our tests on crystals of molecules, so narrow a gap in r²SCAN+rVV10 was typically 25 to 40% narrower than HSE06's."]}, "run_times": {"this_property": ["r²SCAN+rVV10 single point with electric field gradients (69 atoms, 72 k-points): 22 s on 16 vCPUs (AMD EPYC).", "r²SCAN+rVV10 single point (69 atoms, 72 k-points): 54 s on 16 vCPUs (AMD EPYC).", "Together these used 20 vCPU-minutes."]}}